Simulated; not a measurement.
{"material": "amorphous Ge₁₂Si₉S₇₉", "family": "selector and phase-change alloys", "design": {"base": "S", "second": "Si", "second_percent": 9, "third": "Ge", "third_percent": 12, "fourth": null, "fourth_percent": 0}, "nominal_atomic_percent": {"Ge": 12.0, "S": 79.0, "Si": 9.0}, "method": "One cell of this glass, which learned potentials quenched from the melt and DFT then relaxed. One cell's values scatter about the glass's. The melts were cooled under a load, which was chosen to bring six trial glasses near their measured densities. So fast a quench leaves more disorder than a real glass has, and the composition may really crystallise or unmix. VASP then calculated the cells in r²SCAN+rVV10 at one k-point, without spin. A cell counts as relaxed if no force is over 0.15 eV/Å. A learned potential proposes how the ions follow a strain or a field, and directions in which it slides are pinned. That can leave one cell's modulus a fifth too high. The moduli are Voigt's averages, an upper bound. Neighbours are counted within 0.4 Å of the sum of their covalent radii but not across four-membered rings, and their means are over the atoms. The mean bond length averages each kind of bond's median. The formation energy is from the elements' crystals and molecules, whose runs had their own cutoff and k-meshes, with no correction. The electrons' responses are plain r²SCAN's. The spectrum is of independent electrons on a finer mesh, with the empty bands raised by HSE06's shift. Tauc's line is fitted where α is 100,000 to 400,000 per cm. The index is at 1550 nm, from that spectrum alone. The index leaves out the defects' absorption, below the Tauc gap or under 0.25 eV in r²SCAN. A nearly gapless cell's index can be a fifth from the others'.", "check_against_measurements": {"summary": "Against measurements on chalcogenide films and glasses, this method's mean error, and its root-mean-square error in a change, were: density 3% low and 4% (32 cases, and 1 with no value); Young's modulus 14% low and 20% (32 cases); index 7% high and 11% (18 cases); dielectric constant κ 4% high and 24% (8 cases, and 2 with no value); Tauc gap 22% low and 29% (27 cases). Over amorphous materials of all sorts, they were 1% high and 2% for 50 bond lengths, and 1% high and 13% for 53 coordination numbers. Between like materials the Tauc gap did no better than predicting no change. There were too few cases to judge dielectric constant κ. No formation energy or thermal conductivity was compared.", "properties": {"density": {"bar": "met", "least_change_taken_as_resolved": "10%"}, "Young's modulus": {"bar": "missed, with an error in a change of 20%, against a bar of 13% and 44% for predicting no change", "least_change_taken_as_resolved": "22%"}, "refractive index": {"bar": "missed, with an error in a change of 11%, against a bar of 3.5% and 22% for predicting no change", "least_change_taken_as_resolved": "13%"}, "mean bond length": {"bar": "missed, with an error in a change of 2.7% among films, against a bar of 2% and 22% for predicting no change", "least_change_taken_as_resolved": "4%"}, "mean coordination number": {"bar": "missed, with an error in a change of 13% (15% among films), against a bar of 10% and 69% for predicting no change", "least_change_taken_as_resolved": "17%"}}, "failed": {"Tauc gap, between like materials": "an error in a change of 29%, against a bar of 9% and 24% for predicting no change"}}, "atoms_in_the_cell": {"Ge": 12, "S": 79, "Si": 9}, "density_g_per_cm3": 2.148, "youngs_modulus_gpa": 8.259, "mean_coordination": 2.42, "mean_bond_length_angstrom": 2.152, "formation_energy_ev_per_atom": -0.255, "static_dielectric_constant": 4.801, "refractive_index": 1.948, "bulk_modulus_gpa": 6.52, "shear_modulus_gpa": 3.204, "electronic_dielectric_constant": 3.849, "hse06_gap_between_levels_at_gamma_ev": 2.978, "failures": [], "structure_from_the_learned_potential": {"cubic_cell_side_angstrom": 14.061, "positions_angstrom": {"Ge": [[3.493, 7.91, 8.298], [10.592, 8.46, 7.114], [9.465, 0.151, 2.091], [4.888, 2.012, 12.999], [5.125, 10.384, 0.823], [8.189, 1.392, 13.492], [4.485, 10.882, 4.111], [1.374, 12.271, 5.177], [4.318, 4.839, 7.081], [5.005, 1.607, 7.232], [10.272, 1.173, 4.695], [9.931, 7.546, 10.127]], "S": [[6.668, 9.2, 2.008], [3.786, 8.779, 3.681], [13.595, 5.168, 12.09], [8.784, 3.493, 13.862], [3.515, 9.109, 13.999], [6.651, 10.755, 4.817], [13.629, 3.127, 12.067], [3.709, 5.823, 9.006], [0.102, 6.486, 9.162], [9.18, 5.876, 3.078], [6.281, 11.339, 8.133], [12.4, 2.369, 10.597], [10.022, 2.05, 7.856], [10.621, 9.905, 4.218], [6.866, 4.864, 11.218], [12.709, 8.227, 6.48], [10.15, 6.065, 11.727], [3.157, 2.029, 11.588], [4.164, 11.888, 2.161], [5.754, 0.986, 5.174], [11.789, 5.938, 0.825], [7.85, 8.213, 10.637], [2.529, 12.521, 11.966], [10.354, 10.15, 8.587], [12.015, 0.568, 5.953], [8.263, 10.394, 1.499], [2.863, 9.372, 9.842], [3.517, 12.058, 5.714], [0.84, 1.449, 4.405], [3.952, 5.733, 5.062], [6.366, 11.431, 13.297], [3.214, 2.905, 7.003], [4.565, 8.236, 12.456], [13.514, 2.175, 8.878], [0.661, 11.258, 0.794], [0.502, 10.344, 4.525], [6.666, 1.257, 11.877], [0.498, 12.91, 7.155], [10.412, 13.033, 0.431], [6.093, 13.094, 9.106], [5.287, 8.347, 6.998], [4.307, 13.958, 8.526], [4.598, 9.587, 10.93], [11.375, 11.38, 5.439], [5.561, 2.616, 3.922], [10.206, 0.447, 13.061], [9.151, 13.372, 4.093], [12.274, 4.67, 4.057], [0.607, 13.632, 3.576], [2.213, 2.33, 3.174], [10.768, 6.064, 4.411], [7.541, 5.298, 4.112], [11.355, 9.239, 10.151], [10.707, 0.161, 7.505], [7.474, 6.548, 13.938], [5.202, 3.864, 0.13], [7.418, 0.5, 1.295], [1.186, 3.122, 1.582], [6.515, 4.38, 7.214], [7.391, 3.278, 3.367], [9.249, 8.905, 5.391], [0.459, 5.107, 7.668], [9.998, 6.591, 8.118], [10.706, 1.934, 2.652], [13.971, 11.058, 7.878], [11.532, 9.651, 0.618], [9.042, 2.49, 6.062], [2.021, 8.13, 6.652], [8.073, 10.3, 13.521], [0.541, 0.445, 13.567], [13.185, 11.518, 12.004], [14.026, 8.205, 13.248], [6.97, 12.126, 6.257], [1.038, 5.829, 10.864], [6.39, 2.801, 8.525], [13.636, 7.796, 2.741], [13.006, 3.739, 7.637], [1.126, 5.16, 1.972], [4.011, 0.542, 0.343]], "Si": [[2.556, 0.417, 12.849], [8.048, 6.51, 11.878], [0.716, 12.446, 13.09], [12.687, 7.86, 0.824], [3.81, 7.799, 5.554], [7.014, 4.554, 13.329], [13.195, 5.731, 2.45], [13.333, 10.177, 13.649], [13.114, 10.267, 6.088]]}}, "structure_relaxed_by_dft": {"cubic_cell_side_angstrom": 14.14, "positions_angstrom": {"Ge": [[3.573, 7.995, 8.352], [10.687, 8.441, 7.071], [9.439, 0.094, 2.125], [4.858, 2.09, 13.151], [5.168, 10.494, 0.867], [8.159, 1.42, 13.64], [4.511, 10.98, 4.142], [1.365, 12.32, 5.181], [4.354, 4.917, 7.114], [4.992, 1.656, 7.263], [10.296, 1.145, 4.708], [10.063, 7.515, 10.109]], "S": [[6.646, 9.215, 2.028], [3.789, 8.879, 3.723], [13.682, 5.243, 12.092], [8.783, 3.525, 13.983], [3.587, 9.18, 14.08], [6.671, 10.822, 4.856], [13.689, 3.195, 12.08], [3.78, 5.901, 9.06], [0.092, 6.566, 9.149], [9.22, 5.868, 3.091], [6.216, 11.479, 8.168], [12.493, 2.473, 10.582], [10.091, 2.09, 7.859], [10.667, 9.961, 4.209], [6.937, 4.864, 11.263], [12.801, 8.25, 6.402], [10.254, 6.04, 11.732], [3.111, 2.044, 11.752], [4.181, 12.007, 2.189], [5.725, 1.004, 5.207], [11.911, 5.922, 0.796], [7.964, 8.175, 10.585], [2.597, 12.612, 12.226], [10.428, 10.126, 8.55], [12.061, 0.575, 5.961], [8.369, 10.2, 1.435], [2.998, 9.481, 9.905], [3.516, 12.166, 5.73], [0.774, 1.428, 4.477], [3.984, 5.836, 5.1], [6.453, 11.55, 13.476], [3.218, 2.991, 7.038], [4.676, 8.346, 12.548], [13.627, 2.258, 8.883], [0.677, 11.3, 0.88], [0.525, 10.377, 4.511], [6.615, 1.294, 12.025], [0.429, 12.949, 7.141], [10.301, 13.06, 0.412], [6.084, 13.241, 9.119], [5.347, 8.439, 7.026], [4.281, 0.003, 8.614], [4.716, 9.685, 11.012], [11.453, 11.443, 5.397], [5.55, 2.594, 3.899], [10.202, 0.502, 13.238], [9.137, 13.423, 4.151], [12.315, 4.602, 4.045], [0.574, 13.708, 3.605], [2.232, 2.352, 3.383], [10.831, 6.024, 4.388], [7.615, 5.27, 4.142], [11.451, 9.253, 10.116], [10.81, 0.214, 7.565], [7.568, 6.611, 13.93], [5.213, 4.0, 0.107], [7.381, 0.545, 1.372], [1.334, 3.092, 1.697], [6.547, 4.414, 7.202], [7.389, 3.248, 3.396], [9.303, 8.962, 5.399], [0.461, 5.206, 7.652], [10.149, 6.553, 8.091], [10.723, 1.865, 2.628], [14.031, 11.08, 7.846], [11.641, 9.639, 0.639], [9.028, 2.416, 6.089], [2.07, 8.241, 6.73], [8.059, 10.245, 13.57], [0.512, 0.433, 13.732], [13.318, 11.552, 12.152], [0.042, 8.241, 13.388], [6.975, 12.19, 6.301], [1.026, 5.898, 10.85], [6.417, 2.844, 8.522], [13.706, 7.743, 2.782], [13.124, 3.797, 7.618], [1.134, 5.122, 2.017], [3.986, 0.67, 0.48]], "Si": [[2.543, 0.449, 13.057], [8.153, 6.504, 11.874], [0.738, 12.508, 13.268], [12.805, 7.852, 0.843], [3.842, 7.905, 5.602], [7.055, 4.61, 13.377], [13.258, 5.689, 2.463], [13.458, 10.205, 13.794], [13.178, 10.307, 6.039]]}}, "run_times": ["melt and quench on a learned NEP in LAMMPS, and an anneal on PET-MAD-S 1.6, 6 runs (100 atoms): 1,146 to 1,218 s each on 4 vCPUs (AMD EPYC).", "r²SCAN+rVV10 relaxation in VASP, 6 runs (100 atoms): 342 to 924 s each on 16 vCPUs (AMD EPYC).", "r²SCAN response to a field in VASP, 4 runs (100 atoms): 739 to 1,937 s each on 16 vCPUs (AMD EPYC, Intel Xeon).", "r²SCAN+rVV10 force constants in VASP, 4 runs (100 atoms): 497 to 1,273 s each on 16 vCPUs (AMD EPYC).", "r²SCAN+rVV10 elastic constants in VASP, 6 runs (100 atoms): 724 to 1,589 s each on 16 vCPUs (AMD EPYC, Intel Xeon).", "HSE06 levels in VASP, 4 runs (100 atoms): 141 to 200 s each on 16 vCPUs (AMD EPYC, Intel Xeon).", "r²SCAN optical spectrum in VASP, 4 runs (100 atoms): 499 to 835 s each on 16 vCPUs (AMD EPYC)."]}